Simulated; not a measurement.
{"formula": "NaAu(CN3S2)2·3H2O", "space_group": "P-1", "property": "Mössbauer parameters", "of": {"nucleus": "197Au"}, "method": {"name": "r²SCAN+rVV10", "program": "dft", "known_error": "Those of linear gold(I) were 11 to 38% too small, and those of square-planar gold(III) up to 1.9 mm/s off, most of all where the measured one is near zero."}, "notes": ["Spin–orbit coupling is left out, which can move the gradients at and beside Au. In our tests it moved some heavy elements' by next to nothing, and Bi's in Bi₂Se₃ by over half.", "The line was fitted to shifts from −1.47 to +2.45 mm/s, so one outside that range may be further off.", "The remaining notes are on the crystal's structure and ground state.", "In our tests on compounds of Rh, Ir, Pd, Pt or Au with oxygen or a halogen, the gap in r²SCAN+rVV10 was typically 30 to 50% narrower than HSE06's, which may itself be too wide."], "structure": {"cell": {"a": 3.647, "b": 12.289, "c": 13.911, "alpha": 101.39, "beta": 92.59, "gamma": 98.99}, "sites": [["Na", "2i", 0.2148, 0.2835, 0.3777], ["Au", "2i", 0.184, 0.3887, 0.9683], ["C", "2i", 0.0442, 0.7319, 0.2565], ["C", "2i", 0.2518, 0.2395, 0.1262], ["O", "2i", 0.2186, 0.5914, 0.6453], ["O", "2i", 0.338, 0.3796, 0.5461], ["O", "2i", 0.3411, 0.8377, 0.5923], ["N", "2i", 0.1168, 0.7541, 0.3546], ["N", "2i", 0.2641, 0.1956, 0.2065], ["N", "2i", 0.3124, 0.8568, 0.3885], ["N", "2i", 0.3548, 0.0927, 0.1863], ["N", "2i", 0.3989, 0.9169, 0.3253], ["N", "2i", 0.4113, 0.0535, 0.0972], ["H", "2i", 0.1802, 0.328, 0.5798], ["H", "2i", 0.2554, 0.5183, 0.6075], ["H", "2i", 0.2126, 0.5811, 0.7125], ["H", "2i", 0.353, 0.8598, 0.5289], ["H", "2i", 0.4093, 0.9087, 0.6396], ["H", "2i", 0.4118, 0.6221, 0.429], ["S", "2i", 0.1504, 0.3713, 0.1296], ["S", "2i", 0.2131, 0.3923, 0.804], ["S", "2i", 0.2303, 0.846, 0.2108], ["S", "2i", 0.3523, 0.1475, 0.026]], "relaxed_in": "r²SCAN+rVV10", "starting_structure": "a measured one from the Crystallography Open Database"}, "values": {"sites": {"Au": {"isomer_shift_mm_per_s": null, "quadrupole_splitting_mm_per_s": -5.56, "Vzz_1e21_V_per_m2": -51.9, "asymmetry": 0.25, "Vzz_axis": "along c (towards a neighbouring S)"}}}, "ground_state": {"method": "r²SCAN+rVV10", "program": "dft", "energy_above_hull_meV_per_atom": 243, "magnetic_order": "none"}, "notes_on_the_results": {"notes": ["The parameters are for atoms at rest. Velocities are for the γ ray of 77.3 keV. The splitting has the sign of eQVzz, for the ground level's tabulated quadrupole moment Q of +547 mb (Stone, IAEA, INDC(NDS)-0833, 2021).", "At Au the isomer shift comes out as +2.67 mm/s.", "By Löwdin's projections in the DFT code, Au's d orbitals hold 9.67 electrons, and dxy + dx²−y² − (dxz + dyz)/2 − dz² is +0.26, with z along the axis of Vzz. These counts move charge from anions to cations, so they compare only between sites with like neighbours, and to about 0.03 electron. A positive imbalance makes Vzz more positive, but uneven p orbitals, which aren't counted, often outweigh it.", "The isomer shift is against a source in Pt, from the density at the nucleus by a straight line that is fitted to the measured shifts of 12 sites. It misses those by nearly a fifth of their range, so the shift isn't given as a value."]}, "run_times": {"this_property": ["r²SCAN+rVV10 single point with electric field gradients (46 atoms, 80 k-points): 2.1 min on 4 vCPUs (Intel Xeon).", "r²SCAN+rVV10 single point (46 atoms, 80 k-points): 55 s on 16 vCPUs (AMD EPYC).", "Together these used 23 vCPU-minutes."]}}